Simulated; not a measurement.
{"formula": "SmMn6Ge6", "space_group": "P6/mmm", "property": "magnetic ground state among collinear orders", "method": {"name": "r²SCAN", "program": "our DFT code", "known_error": "On metals of V to Ni other than oxides and halides in our tests, it told rightly whether a magnet has a net moment or is an antiferromagnet in 82 of 96, made strong magnets' net moments 14% too large on average, and gave moments to 13 of 22 that have no magnetic order. Its competing phases and elements may have used one too. Put on one zero, their energies agreed within 0.13 meV per atom in nine of ten, but about one magnetic run in fifty ended in another state."}, "notes": ["The moments are spins alone, and a site's is that within a sphere whose radius is about 0.4 of its atom's shortest bond.", "A label such as Ge2 counts that element's sites, in the structure's order.", "Sm is calculated as trivalent, with its 4f electrons held in the core, so their moment and levels are left out. Its PAW file is pslibrary's, regenerated with an added f projector that was set by agreement with VASP.", "r²SCAN can give a metal moments that are too large, or that the real one lacks, and can choose the wrong order."], "caution": "Some of these results are doubtful; see the notes after them.", "structure": {"cell": {"a": 5.208, "c": 8.175}, "sites": [["Sm", "1a", 0, 0, 0], ["Mn", "6i", 0.5, 0, 0.2525], ["Ge", "2c", "1/3", "2/3", 0], ["Ge", "2d", "1/3", "2/3", 0.5], ["Ge", "2e", 0, 0, 0.3463]], "relaxed_in": "r²SCAN", "starting_structure": "a calculated one from the Materials Project"}, "values": {"magnetic_order_without_4f_moments": "antiferromagnetic", "kind_of_order_is_decided_in_this_method": true, "net_moment_without_4f_moments_μB_per_formula_unit": 0.0, "site_moments_without_4f_moments_μB": {"Mn": [2.48, -2.48], "Ge2": [0.16, -0.16], "Ge3": [0.14, -0.14]}, "list_of_orders": [{"order": "the ground state's order (spins opposed in none of the Mn–Mn pairs at 2.60 Å, none at 4.05 Å and all at 4.14 Å)", "energy_meV_per_magnetic_atom": -14.7}, {"order": "parallel spins", "energy_meV_per_magnetic_atom": 0}, {"order": "spins opposed in none of the Mn–Mn pairs at 2.60 Å, all at 4.05 Å and none at 4.14 Å", "energy_meV_per_magnetic_atom": 12.5}, {"order": "spins opposed in none of the Mn–Mn pairs at 2.60 Å, all at 4.05 Å and all at 4.14 Å", "energy_meV_per_magnetic_atom": 19.8}]}, "ground_state": {"method": "r²SCAN", "program": "our DFT code", "energy_above_hull_meV_per_atom": 65}, "notes_on_the_results": {"notes": ["By their coarse meshes of k-points, the list's energies can be several meV off.", "Spins are parallel out to 4.05 Å, and opposed in all of the Mn–Mn pairs at 4.13 Å and in none at 4.51 Å. The spins form (001) layers 4.1 Å apart, two up and two down.", "This is the lowest state found from 19 collinear starts. The list's distances and energies, per Mn, are from rougher runs with fewer k-points, on the structure relaxed from parallel spins. With the two compared states relaxed and with the full k-points, this state lies 15.6 meV per Mn below parallel spins. The list leaves out further states, from +59 up."]}}